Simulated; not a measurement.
{"formula": "Ba2SnF8", "space_group": "C2/m", "property": "spin–orbit splittings at the band edges", "method": {"name": "r²SCAN with spin–orbit coupling", "program": "dft", "known_error": "In our tests on 11 semiconductors with no atom heavier than tellurium, r²SCAN's split-off energies were typically 5% under the measured ones (in Carrier and Wei, arXiv:cond-mat/0403409), while its gaps are usually too narrow, and its spin splittings have had only one test against measurement (Sakano et al., arXiv:1205.3005)."}, "notes": ["The bands, and so the gap, were made self-consistent with spin–orbit coupling, with no atom moved.", "The crystal has an inversion, which with time reversal keeps every level twofold, so no band's spins are split.", "Coordinates of k are in the reciprocal axes of the conventional cell.", "The remaining notes are on the crystal's structure and ground state.", "The gap of a halide in r²SCAN is typically 25 to 35% too narrow, by our tests."], "structure": {"cell": {"a": 10.735, "b": 8.048, "c": 4.952, "beta": 109.13}, "sites": [["Ba", "4i", 0.3363, 0, 0.6409], ["Sn", "2a", 0, 0, 0], ["F", "4i", 0.1121, 0, 0.7611], ["F", "4i", 0.4111, 0, 0.1928], ["F", "8j", 0.1197, 0.1707, 0.2442]], "relaxed_in": "r²SCAN", "starting_structure": "a calculated one from the Alexandria database"}, "values": {"r²SCAN_gap_without_the_coupling_eV": 5.4, "r²SCAN_gap_with_the_coupling_eV": 5.39, "valence_top_at": "zone-boundary point k = (0.5, 0.5, 0)", "conduction_bottom_at": "Γ", "valence_spin_splitting_meV": 0, "valence_spin_splitting_coefficient_α_eV_Å": 0, "conduction_spin_splitting_meV": 0, "conduction_spin_splitting_coefficient_α_eV_Å": 0}, "ground_state": {"method": "r²SCAN", "program": "dft", "energy_above_hull_meV_per_atom": 35, "magnetic_order": "none"}, "notes_on_the_results": {"notes": ["Without the coupling, neither edge is a threefold level that lies clear of the other bands, so no split-off energy is given."]}, "run_times": {"this_property": ["r²SCAN+SOC single point with band energies (11 atoms, 60 k-points, with a search for the band edges over many further k-points): 11 s on 16 vCPUs (AMD EPYC)."]}}